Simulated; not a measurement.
{"formula": "CdSiAs2", "space_group": "I-42d", "property": "point defect", "of": {"defect": "interstitial Si"}, "method": {"name": "r²SCAN supercell at one k-point, searched from several starting structures in PBEsol, corrected for its size, and set against HSE06's band edges", "program": "VASP 6.6.1, with our DFT code for the band edges and the permittivity, and pydefect 0.10.1 for the correction", "known_error": "This sort of defect wasn't checked systematically, but donors' levels deeper than 0.1 eV were 0.4 eV from measured ones on average, and anion vacancies' 0.6 eV; formation energies were 0.5 eV off for Schottky and Frenkel pairs, nearly all in halides, and a like calculation of neutral oxygen vacancies was 0.8 eV off."}, "notes": ["Charges from +4 to −2 were calculated, in a supercell of 48 atoms whose images lie 10.8 Å apart. There, at one mean-value k-point, away from Γ, VASP relaxed 27 defect structures with PBEsol, and then, with r²SCAN, the best at each charge that the defect held. A relaxation stops, often at its first step in the second functional, once it is predicted to gain under 4 meV more in the first or 8 meV in the second, and that gain is counted. One that runs out of steps may have up to 50 meV left. The size correction (after Kumagai and Oba) uses a static permittivity of 13.5 to 14.1 by axis."], "structure": {"cell": {"a": 5.918, "c": 10.937}, "sites": [["Cd", "4a", 0, 0, 0], ["Si", "4b", 0, 0, 0.5], ["As", "8d", 0.2905, 0.25, 0.125]], "relaxed_in": "r²SCAN", "starting_structure": "a calculated one from the Materials Project"}, "values": {"host_band_gap_eV": 1.43, "stable_charges": [2, 1, 0], "transition_levels": [{"charges": "+2/+1", "above_valence_band_eV": 0.35, "below_conduction_band_eV": 1.08}, {"charges": "+1/0", "above_valence_band_eV": 0.73, "below_conduction_band_eV": 0.69}], "formation_energy_with_fermi_level_at_valence_band_top_eV": {"+4": 2.76, "+3": 2.5, "+2": 2.34, "+1": 2.69, "0": 3.42, "-1": 4.93, "-2": 6.52}, "formation_energy_with_fermi_level_in_mid_gap_eV": 3.4, "growth_for_these_energies": {"favours_the_defect": "most", "chemical_potentials_from_elements_at_0_K_eV": {"Si": 0.0}, "in_equilibrium_with": ["elemental Si"]}, "opposite_growth": {"chemical_potentials_from_elements_at_0_K_eV": {"Si": -0.37}, "in_equilibrium_with": ["solid CdAs₂ from the Materials Project"], "adds_to_formation_energy_eV": 0.37}, "unpaired_electrons": {"+2": 0, "+1": 1, "0": 0}, "capture_of_a_carrier": {"charge_before": 0, "captures": "hole", "zero_phonon_line_eV": 0.73, "relaxation_energy_eV": 0.2, "mean_phonon_energy_meV": 20, "huang_rhys_factor": 9.9, "classical_barrier_to_nonradiative_capture_eV": 0.35, "emission_peak_if_radiative_eV": 0.53, "emission_width_at_300_K_eV": 0.25}}, "ground_state": {"method": "r²SCAN", "program": "our DFT code", "energy_above_hull_meV_per_atom": 0, "magnetic_order": "none"}, "notes_on_the_results": {"notes": ["Aligned by the mean electrostatic potential, HSE06's valence-band top lies 0.20 eV below r²SCAN's, and its conduction-band bottom 0.15 eV above r²SCAN's, whose gap is 1.08 eV with the supercell's settings. Unless it is said below, a deep level stays put while those edges move, so its depth changes by that edge's shift.", "No negative state was found to be stable in the gap (though the crossing (0/−1) lies only 0.08 eV inside the conduction band).", "At a charge of +2, it has 2 Si at 2.70 Å, 6 As at 2.73 to 2.98 Å and 2 Cd at 2.76 Å. At a charge of +1, with one unpaired electron and 59% of the atoms' spin on two As and one Si, it has 2 Si at 2.30 to 2.38 Å, 1 As at 2.36 Å and 1 Cd at 2.69 Å, and one As atom has moved 2.3 Å away from it. At a charge of 0, it has 2 Si at 2.28 to 2.37 Å, 1 As at 2.37 Å and 1 Cd at 2.60 Å, and one As atom has moved 2.3 Å away from it.", "At a charge of −2 it or the atoms near it can rearrange, but the best such structure that was found misses being stable by 0.24 eV where it comes nearest: it has 1 Si at 2.27 Å, 1 As at 2.38 Å and 2 Cd at 2.56 to 2.62 Å, and one As atom has moved 1.7 Å away from it.", "At a charge of 0 the defect can capture a hole from the valence-band top, which frees 0.73 eV. The atoms then move, by 4.7 amu^½ Å in mass-weighted distance, and give 0.20 eV to phonons, so the emission peaks at 0.53 eV. Of that relaxation, 0.03 eV is the correction for the cell's size, mostly for the ions' polarisation beyond it. The motion and its forces are only those within the cell. By the forces that set off that motion, the phonons' mean energy is 20 meV, and so the Huang–Rhys factor is 9.9. That makes the band 0.15 eV wide at half its height in the cold, and 0.25 eV at 300 K. The two states' parabolas cross 0.35 eV up, which is the classical barrier to capture without light. Any error in HSE06's gap passes into these energies. Stiff modes rule the phonons' mean energy, so the Huang–Rhys factor is a lower bound. In our tests in GaN, this method's emission peaks were 0.15 to 0.9 eV too low.", "The size correction reaches 2.6 eV, so the energy at a charge of +4 and +3 is less sure. Each charge's spin was chosen in PBEsol, at a k-point that splits degenerate levels, so a higher one may be the true one. Only its likeliest places were calculated, so a lower one may have been missed. At a charge of +1 and 0 it has pushed one As so far that it may have taken that atom's site, and left that atom as the interstitial. The two may then cost less apart. Only the nearest neighbours are listed, so longer bonds may be left out.", "The remaining notes are on the crystal's structure and ground state.", "At its size, the gap in r²SCAN is typically 20 to 40% too narrow, by our tests, and can be under half the real one."]}, "run_times": {"this_property": ["Our DFT code, r²SCAN single point (8 atoms, 75 k-points): 4 s on 4 vCPUs (AMD EPYC).", "Our DFT code, HSE06 single point with band energies (8 atoms, 75 k-points, bands at 4 k-points): 55 s on 16 vCPUs (Intel Xeon).", "Our DFT code, r²SCAN single point with band energies (8 atoms, 5×5×5 k-mesh, bands at 4 k-points): 9 s on 4 vCPUs (AMD EPYC).", "Our DFT code, r²SCAN DFPT Γ-point phonons, permittivity and Born charges with their ground state (8 atoms, 147 k-points, 147-point k-mesh for the density and further k-points of its own for the field's response): 3.1 min on 4 vCPUs (Intel Xeon 6975P-C).", "pydefect, finite-size charge corrections, 29 runs: 2 to 3 s each on 4 vCPUs, summing to 63 s.", "Its runs, timed or not, include those on the perfect crystal, and any on an element, but not those behind its hull of competing phases."]}}